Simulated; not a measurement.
{"title": "On α-PdCl₂(110), one Pd atom takes 1 Br in exchange for the surface's halide", "sort": "ligand exchange", "process": "A model of a step in thermal atomic layer etching. Materials and reagents are varied systematically, so this pair needn't be a known or workable etch.", "surface": "α-PdCl₂(110). The reacting atom is one of the top Pd atoms, chosen for its low coordination. It starts with 4 Cl as neighbours, of which no Cl is terminal.", "notation": "Each energy is that of its equation's right side less the left, so it's negative where energy is released. What isn't in square brackets is a gas.", "series": [{"series": "On chlorides, heavier halides and chlorinated surfaces, a metal atom takes 1 Br in exchange for the surface's halide", "what_changes": "the surface", "here": "α-PdCl₂(110)"}, {"series": "On α-PdCl₂(110), one Pd atom takes 1 of an anionic ligand in exchange for the surface's halide", "what_changes": "the ligand", "here": "Br"}, {"series": "On α-PdCl₂(110), one Pd atom takes one Br after another", "what_changes": "their number", "here": 1}], "method": {"slab": "The slab was cut from the crystal, at r²SCAN+rVV10's lattice, as a stoichiometric and nonpolar one whose ending the learned potential PET-MAD chose. Both its sides were relaxed in r²SCAN+rVV10 before its lowest atoms were held. For this record DFT relaxed all but the 20 held atoms of the slab's 72 (Pd₂₄Cl₄₈), in a periodic cell of 13.30 by 13.30 Å at 61° (1.55 nm²) that is 30 Å high.", "dft": "Plane-wave PAW DFT in our DFT code, with a cutoff of 570 eV (around which the plane waves fade out), a 2×2 mesh of k-points shifted from Γ by 0.5 and 0.5 of a step, Gaussian smearing of 0.02 eV and a dipole correction. Each gas is one molecule in a box, at the same cutoff. Structures were converged on r²SCAN+rVV10's own forces, to 0.03 eV/Å unless a doubt says otherwise, by our optimiser, in which a learned potential only chooses the next point. Each energy is then a single point with a search for lower electronic states, magnetic ones included. The values in HSE06-D3(BJ), rev-vdW-DF2 and RPBE are such single points on r²SCAN+rVV10's structures, and not those methods' own minima or saddles. RPBE has no dispersion term, so can put a state that dispersion binds, as it does a large adsorbed molecule, far too high.", "search": "Each changed surface was searched with the potential PET-MAD-S 1.6, learned from r²SCAN without spin, with D3(BJ) added, in 144 to 624 relaxations from random starts, short hot dynamics, ligands placed anew and hops of anions. Only forms in which every ligand is whole and bonded to the reacting atom, and no other metal atom has moved by over 1.6 Å, were counted. Those counts include a deeper search, from new starts and with more moves of anions, for the surface without its Pd atom and 2 Cl. The vacancy was also searched without the limit on moves. Molecules' shapes and spins were searched with the learned potential OrbMol-v2. DFT relaxed the lowest one or few of each, and its own lowest is given. A lower form may exist.", "crystal": "The bulk crystal is PdCl₂ in the space group Pnnm, relaxed in r²SCAN+rVV10, with a 6×2×6 mesh of k-points."}, "known_errors": ["This sort missed our check against the temperatures at which chlorosilanes and TiCl₄ begin to etch fluoride powders, which tests only an order. Over 17 cases, the energy of an atom's whole removal from one flat face in r²SCAN+rVV10 put 28 of 38 like pairs (74%) in the measured order, where the mark was 75% and chance gives 50%. Those cases rest on seven slabs, and no other ligand or sort of surface was tested.", "A search with twice the effort and another seed led DFT to a form of one of the changed surfaces over 0.1 eV lower in 11 of 46 repeated cases (by up to 1.33 eV). Those repeats were made without any deeper search. On halides, slabs with 1.5 to 2.1 times the atoms changed 12 cases' energies by 0.076 eV on average (2.1% of their mean size), and by at most 0.22. VASP, on the same structures and where it found the same total moments, changed 26 cases' energies by 0.035 eV on average (1.3% of their mean size), and by at most 0.18. A finer k-mesh changed 24 cases' energies by 0.007 eV on average (0.2% of their mean size), and by at most 0.08.", "With two or more ligands on the atom, one search alone can miss a far lower form. ", "Molecules and crystals passed our check of the changes between like cases, against measured or tabulated enthalpies, which include the vibrations that these energies lack. r²SCAN+rVV10's mean errors, with their shares of the enthalpies' mean size, were 0.17 eV (5%) for 19 sublimations of halides, 0.10 eV (9%) for 13 gaseous dimers and adducts, 0.31 eV (33%) for 9 gas reactions that each exchange two to four F for Cl (half of it from InF₃ alone) and 0.33 eV (35%) for 4 reactions that form gaseous acetylacetonates. In the first two groups its values mostly lie above the enthalpies. On r²SCAN+rVV10's structures the four shares were 4, 8, 50 and 52% in HSE06-D3(BJ); 11, 10, 39 and 46% in rev-vdW-DF2; 43, 42, 41 and 53% in RPBE; 4, 5, 35 and 24% in ωB97M-V.", "Energies are electronic ones, extrapolated to no smearing, with no zero-point, thermal or entropy terms and no spin–orbit coupling. They hold for this slab and coverage, and the slab's size wasn't varied for this case.", "These are differences between minima. No barrier was calculated, nor any decomposition of the ligands, and each gas is the one written molecule, though some would condense or form larger ones."], "values": [{"quantity": "energy to take up the last ligand from its acid", "definition": "[the starting surface] + HBr → [the surface with 1 Br on its Pd atom and 1 Cl fewer] + HCl", "eV": {"r²SCAN+rVV10": -0.28, "HSE06-D3(BJ)": -0.35, "rev-vdW-DF2": -0.26, "RPBE": -0.24}, "agreement": "The 3 methods with dispersion agree on the sign, and span 0.09 eV, or 32% of r²SCAN+rVV10's value. RPBE, without dispersion, has the same sign as r²SCAN+rVV10."}, {"quantity": "energy for the atom to leave with its ligands", "definition": "[the surface with 1 Br on its Pd atom and 1 Cl fewer] → [the surface without its Pd atom and 2 Cl] + PdClBr", "eV": {"r²SCAN+rVV10": 5.24, "HSE06-D3(BJ)": 5.66, "rev-vdW-DF2": 4.59, "RPBE": 2.31}, "agreement": "The 3 methods with dispersion agree on the sign, and span 1.07 eV, or 20% of r²SCAN+rVV10's value. RPBE, without dispersion, has the same sign as r²SCAN+rVV10."}, {"quantity": "energy for the atom to leave as its plain halide", "definition": "[the starting surface] → [the surface without its Pd atom and 2 Cl] + PdCl₂", "eV": {"r²SCAN+rVV10": 5.25, "HSE06-D3(BJ)": 5.58, "rev-vdW-DF2": 4.62, "RPBE": 2.37}, "agreement": "The 3 methods with dispersion agree on the sign, and span 0.96 eV, or 18% of r²SCAN+rVV10's value. RPBE, without dispersion, has the same sign as r²SCAN+rVV10."}, {"quantity": "energy of the whole removal from this site", "definition": "[the starting surface] + HBr → [the surface without its Pd atom and 2 Cl] + PdClBr + HCl", "eV": {"r²SCAN+rVV10": 4.96, "HSE06-D3(BJ)": 5.31, "rev-vdW-DF2": 4.33, "RPBE": 2.07}, "agreement": "The 3 methods with dispersion agree on the sign, and span 0.98 eV, or 20% of r²SCAN+rVV10's value. RPBE, without dispersion, has the same sign as r²SCAN+rVV10."}, {"quantity": "energy of the vacancy's healing", "definition": "[the surface without its Pd atom and 2 Cl] → [the surface without its Pd atom and 2 Cl, with its other metal atoms free to change sites]", "eV": {"r²SCAN+rVV10": -1.26, "HSE06-D3(BJ)": -1.17, "rev-vdW-DF2": -1.23, "RPBE": -1.37}, "agreement": "The 3 methods with dispersion agree on the sign, and span 0.09 eV, or 7% of r²SCAN+rVV10's value. RPBE, without dispersion, has the same sign as r²SCAN+rVV10."}, {"quantity": "energy of the whole removal from the bulk crystal", "definition": "[one Pd atom's share of the bulk crystal] + HBr → PdClBr + HCl", "eV": {"r²SCAN+rVV10": 2.66, "HSE06-D3(BJ)": 2.77, "rev-vdW-DF2": 2.39, "RPBE": 1.17}, "agreement": "The 3 methods with dispersion agree on the sign, and span 0.38 eV, or 14% of r²SCAN+rVV10's value. RPBE, without dispersion, has the same sign as r²SCAN+rVV10."}], "notes": ["For PdClBr, a form whose total moment is 2 μB smaller lies only 0.17 eV higher in r²SCAN+rVV10. The other methods didn't calculate it.", "For PdCl₂, a form whose total moment is 2 μB smaller lies only 0.21 eV higher in r²SCAN+rVV10. The other methods didn't calculate it.", "The energies of leaving and removal are to the vacancy at the atom's own site. Adding the energy of healing gives them once its neighbours have moved."], "states": {"about": "All of these are r²SCAN+rVV10's, unless a key names another method. An atom's number is its place in the cell, and a bonded neighbour is any atom within about 1.3 times the sum of the covalent radii. Atoms' moments are Hirshfeld's. A slab's gap and edges are those of the whole thin slab at its k-points, surface states and underside included, so they aren't the material's own. Those points omit Γ, so they can overstate even the slab's gap, and serve only to compare states. Where a molecule has no bound empty level, its LUMO is a state of its box. The dipole is the whole cell's, and is positive where its positive end is on top. Numbers differ from state to state. Positions are those of the reacting atom, its ligands and their bonded neighbours, or of the atoms around a vacancy, with the vacuum along +z.", "each": [{"state": "the starting surface", "formula": "Pd₂₄Cl₄₈", "bonded_neighbours_Å": {"Pd15": "Cl58 2.31, Cl59 2.31, Cl60 2.31, Cl69 2.31"}, "bonds_that_tie_it_to_the_surface_Å": {"Pd15": [2.31, 2.31, 2.31, 2.31]}, "bader_charges_e": {"Pd15": 0.69}, "gap_eV": {"r²SCAN+rVV10": 1.17, "HSE06-D3(BJ)": 2.55}, "band_edges_from_the_vacuum_eV": {"r²SCAN+rVV10": {"highest_filled": -6.67, "lowest_empty": -5.5}, "HSE06-D3(BJ)": {"highest_filled": -7.51, "lowest_empty": -4.96}}, "dipole_e_Å": 0.0, "positions_Å": "Pd15 13.48 4.01 14.07; Cl58 12.97 1.76 14.23; Cl59 11.26 4.66 14.22; Cl60 13.98 6.27 14.00; Cl69 15.70 3.36 14.00"}, {"state": "the surface with 1 Br on its Pd atom and 1 Cl fewer", "formula": "Pd₂₄BrCl₄₇", "bonded_neighbours_Å": {"Pd15": "Cl58 2.31, Cl68 2.32, Cl59 2.33, Br72 2.42"}, "bonds_that_tie_it_to_the_surface_Å": {"Pd15": [2.31, 2.32, 2.33]}, "ligands'_bonds_to_metal_atoms_Å": ["Br: Br72–Pd15 2.42, Br72–Pd22 2.42"], "rise_from_its_starting_place_Å": 0.04, "bader_charges_e": {"Pd15": 0.64, "Br72": -0.19}, "gap_eV": {"r²SCAN+rVV10": 1.16, "HSE06-D3(BJ)": 2.54}, "band_edges_from_the_vacuum_eV": {"r²SCAN+rVV10": {"highest_filled": -6.65, "lowest_empty": -5.49}, "HSE06-D3(BJ)": {"highest_filled": -7.49, "lowest_empty": -4.95}}, "dipole_e_Å": 0.01, "positions_Å": "Pd15 13.45 4.03 14.11; Pd22 15.19 1.07 14.11; Cl58 11.24 4.69 14.22; Cl59 13.99 6.28 13.95; Cl68 15.66 3.34 14.08; Br72 12.87 1.69 14.40"}, {"state": "HBr", "formula": "HBr", "bonded_neighbours_Å": {"H1": "Br2 1.42"}, "bader_charges_e": {"H1": 0.13, "Br2": -0.13}}, {"state": "HCl", "formula": "HCl", "bonded_neighbours_Å": {"H1": "Cl2 1.28"}, "bader_charges_e": {"H1": 0.29, "Cl2": -0.29}}, {"state": "the surface without its Pd atom and 2 Cl", "formula": "Pd₂₃Cl₄₆", "other_starts_relaxed_by_dft_lie_higher_by_eV": [0.06, 0.14, 0.23, 0.41], "bonded_neighbours_Å": {"Cl57": "Pd16 2.24", "Cl66": "Pd21 2.24", "Pd16": "Cl57 2.24, Cl60 2.31, Cl59 2.38, Cl41 2.42", "Pd21": "Cl66 2.24, Cl65 2.31, Cl62 2.38, Cl40 2.42"}, "gap_eV": {"r²SCAN+rVV10": 0.56, "HSE06-D3(BJ)": 1.68}, "dipole_e_Å": -0.51, "positions_Å": "Pd16 12.09 7.14 13.87; Pd21 15.55 1.28 13.87; Cl57 14.22 6.67 14.40; Cl66 16.16 3.37 14.40"}, {"state": "PdClBr", "formula": "PdBrCl", "other_starts_relaxed_by_dft_lie_higher_by_eV": [0.17], "bonded_neighbours_Å": {"Pd1": "Cl2 2.19, Br3 2.30"}, "bader_charges_e": {"Pd1": 0.59, "Cl2": -0.35, "Br3": -0.24}, "moments_muB": {"molecule": 2.0, "Pd1": 1.07, "Br3": 0.5, "Cl2": 0.43}, "homo_lumo_gap_eV": {"r²SCAN+rVV10": 0.77, "HSE06-D3(BJ)": 1.47}, "positions_Å": "Pd1 7.98 8.45 8.00; Cl2 7.03 6.51 7.68; Br3 8.98 10.49 8.32"}, {"state": "PdCl₂", "formula": "PdCl₂", "other_starts_relaxed_by_dft_lie_higher_by_eV": [0.21], "bonded_neighbours_Å": {"Pd1": "Cl2 2.18, Cl3 2.18"}, "bader_charges_e": {"Pd1": 0.68, "Cl3": -0.34}, "moments_muB": {"molecule": 2.0, "Pd1": 1.11, "Cl2": 0.44, "Cl3": 0.44}}, {"state": "the surface without its Pd atom and 2 Cl, with its other metal atoms free to change sites", "formula": "Pd₂₃Cl₄₆", "other_starts_relaxed_by_dft_lie_higher_by_eV": [0.2], "bonded_neighbours_Å": {"Pd7": "Cl54 2.34, Cl42 2.34, Cl66 2.35, Cl57 2.35", "Cl66": "Pd21 2.31, Pd7 2.35", "Cl57": "Pd16 2.31, Pd7 2.35", "Pd21": "Cl66 2.31, Cl40 2.32, Cl62 2.32, Cl65 2.35", "Pd16": "Cl57 2.31, Cl41 2.32, Cl59 2.32, Cl60 2.35"}, "gap_eV": {"r²SCAN+rVV10": 1.15, "HSE06-D3(BJ)": 2.52}, "dipole_e_Å": -0.06}]}, "run_times": ["r²SCAN+rVV10 relaxation in our DFT code, with the learned potential PET-MAD choosing the steps, 9 runs (69 to 72 atoms): 73 to 164 s each on 16 vCPUs (AMD EPYC, Intel Xeon).", "r²SCAN+rVV10 single point in our DFT code, with a search for lower electronic states, 9 runs (69 to 72 atoms): 281 to 764 s each on 16 vCPUs (AMD EPYC, AMD EPYC 9755).", "search for low forms with the learned potential PET-MAD and D3(BJ), 5 runs (69 to 72 atoms): 721 to 2,567 s each on 16 vCPUs (AMD EPYC, Intel Xeon).", "search for low forms with the learned potential PET-MAD and D3(BJ) (72 atoms): 935 s on 32 vCPUs (AMD EPYC).", "rev-vdW-DF2 single point in our DFT code, with a search for lower electronic states, 4 runs (69 to 72 atoms): 170 to 334 s each on 16 vCPUs (AMD EPYC, Intel Xeon).", "RPBE single point in our DFT code, with a search for lower electronic states, 4 runs (69 to 72 atoms): 154 to 343 s each on 16 vCPUs (AMD EPYC, AMD EPYC 9755).", "HSE06-D3(BJ) single point in our DFT code, with a search for lower electronic states, 2 runs (69 to 72 atoms): 30 to 31 s each on one H200.", "HSE06-D3(BJ) single point in our DFT code, with a search for lower electronic states, 2 runs (69 to 72 atoms): 33 to 82 s each on one H100.", "search for a molecule's low forms with the learned potential OrbMol-v2, 4 runs (2 to 3 atoms): 9 to 14 s each on 8 vCPUs (AMD EPYC, Intel Xeon).", "r²SCAN+rVV10 relaxation of a molecule in our DFT code, with the learned potential OrbMol-v2 choosing the steps, 6 runs (2 to 3 atoms): 13 to 196 s each on 16 vCPUs (AMD EPYC, Intel Xeon).", "r²SCAN+rVV10 single point of a molecule in our DFT code, with a search for lower electronic states, 6 runs (2 to 3 atoms): 36 to 231 s each on 8 vCPUs (AMD EPYC, AMD EPYC 9755, Intel Xeon).", "rev-vdW-DF2 single point of a molecule in our DFT code, with a search for lower electronic states, 4 runs (2 to 3 atoms): 19 to 105 s each on 8 vCPUs (AMD EPYC, AMD EPYC 9755).", "RPBE single point of a molecule in our DFT code, with a search for lower electronic states, 4 runs (2 to 3 atoms): 9 to 111 s each on 8 vCPUs (AMD EPYC, Intel Xeon).", "HSE06-D3(BJ) single point of a molecule in our DFT code, with a search for lower electronic states, 2 runs (2 atoms): 17 to 21 s each on 8 vCPUs (AMD EPYC).", "ωB97M-V single point of a molecule in our DFT code, with a search for lower electronic states, 2 runs (2 atoms): 59 to 60 s each on 8 vCPUs (AMD EPYC).", "HSE06-D3(BJ) single point of a molecule in our DFT code, with a search for lower electronic states (3 atoms): 28 s on one H100.", "ωB97M-V single point of a molecule in our DFT code, with a search for lower electronic states (3 atoms): 33 s on one H100.", "HSE06-D3(BJ) single point of a molecule in our DFT code, with a search for lower electronic states (3 atoms): 18 s on one H200.", "ωB97M-V single point of a molecule in our DFT code, with a search for lower electronic states (3 atoms): 37 s on one H200.", "r²SCAN+rVV10 single point of the bulk crystal in our DFT code, with a search for lower electronic states (6 atoms): 10 s on 16 vCPUs (AMD EPYC).", "rev-vdW-DF2 single point of the bulk crystal in our DFT code, with a search for lower electronic states (6 atoms): 7 s on 16 vCPUs (AMD EPYC).", "RPBE single point of the bulk crystal in our DFT code, with a search for lower electronic states (6 atoms): 5 s on 16 vCPUs (AMD EPYC).", "HSE06-D3(BJ) single point of the bulk crystal in our DFT code, with a search for lower electronic states (6 atoms): 12 s on one H200."]}